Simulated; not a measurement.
{"formula": "KTaP2O6(P2O7)", "space_group": "P2_12_12_1", "property": "point defect", "of": {"defect": "N on O's site", "site": ["O", "4a", 0.0083, 0.2688, 0.5119]}, "method": {"name": "HSE06 supercell at one k-point, with the atoms held where r²SCAN left them after a search in PBEsol, and corrected for its size, with a higher spin's energy counted from its closed shell's by a second code", "program": "VASP 6.6.1, with our DFT code for the band gap and the permittivities, our DFT code for the energy of a higher spin against its closed shell, and pydefect 0.10.1 for the correction", "known_error": "Only two deep acceptors' levels were checked, which were 0.06 and 0.13 eV deeper than measured. None of those checks against measurement had a state whose energy was counted from its closed shell's by a second code, as one is here."}, "notes": ["Charges from +1 to −1 were calculated, in a supercell of 152 atoms whose images lie 11.0 Å apart. There, at one mean-value k-point, away from Γ, VASP relaxed eleven defect structures with PBEsol, and then, with r²SCAN, the best at each charge that the defect held. A relaxation stops, often at its first step in the second functional, once it is predicted to gain under 4 meV more in the first or 8 meV in the second, and that gain is counted. One that runs out of steps may have up to 50 meV left. The size correction (after Kumagai and Oba) uses a static permittivity of 6.5 to 8.0 by axis. Of three sites it is on the one that is lowest at a charge of −1, by 0.53 and 2.49 eV in PBEsol. Its other charges were started only there, and on another site its levels may differ. Of the 13 sites that O has, only three were calculated.", "The remaining notes are on the crystal's structure and ground state.", "In a wide-gap oxide of Ti, V, Nb, Ta, Mo or W, the gap in r²SCAN is typically 0 to 15% below the measured edge of absorption, by our tests.", "With spin–orbit coupling a gap in r²SCAN is usually too narrow, so it needn't be nearer the real one than the gap without."], "caution": "Some of these results are doubtful; see the notes after them.", "values": {"host_band_gap_eV": 5.43, "stable_charges": null, "transition_levels": [{"charges": "+1/0", "above_valence_band_eV": null, "below_conduction_band_eV": null}, {"charges": "0/-1", "above_valence_band_eV": 2.04, "below_conduction_band_eV": 3.4}]}, "structure": {"cell": {"a": 7.072, "b": 8.453, "c": 17.972}, "sites": [["K", "4a", 0.2402, 0.2006, 0.024], ["Ta", "4a", 0.2273, 0.7812, 0.7906], ["P", "4a", 0.0587, 0.7868, 0.073], ["P", "4a", 0.0803, 0.3921, 0.5729], ["P", "4a", 0.0992, 0.8418, 0.3207], ["P", "4a", 0.0984, 0.4005, 0.8344], ["O", "4a", 0.0083, 0.2688, 0.5119], ["O", "4a", 0.0052, 0.8328, 0.8542], ["O", "4a", 0.042, 0.557, 0.5543], ["O", "4a", 0.0523, 0.8414, 0.4], ["O", "4a", 0.0683, 0.3005, 0.2317], ["O", "4a", 0.0833, 0.8321, 0.7022], ["O", "4a", 0.0989, 0.399, 0.9158], ["O", "4a", 0.1168, 0.2394, 0.3828], ["O", "4a", 0.1346, 0.563, 0.7976], ["O", "4a", 0.15, 0.9361, 0.0919], ["O", "4a", 0.185, 0.9974, 0.2905], ["O", "4a", 0.1978, 0.6384, 0.0787], ["O", "4a", 0.2436, 0.7075, 0.2961]], "relaxed_in": "r²SCAN", "starting_structure": "a calculated one from the Materials Project"}, "ground_state": {"method": "r²SCAN", "program": "our DFT code", "energy_above_hull_meV_per_atom": 0, "magnetic_order": "none"}, "notes_on_the_results": {"notes": ["VASP then ran HSE06 on three of the defect's structures and on the perfect cell, with the atoms held. Those are the states that were stable in r²SCAN or might become so, and the hybrid hasn't tested any other charge. The valence-band top is the perfect cell's highest level, moved by r²SCAN's step from its k-point to the true top, and the gap of 5.4 eV is HSE06's by our DFT code. These values leave out spin–orbit coupling, which narrows the ground state's gap by 0.11 eV.", "The level (0/−1) lies 2.04 eV above the valence-band top and 3.40 eV below the conduction-band bottom.", "At a charge of −1, it has 2 P at 1.56 Å, where O had 2 P at 1.60 Å. At a charge of 0, with one unpaired electron and 56% of the atoms' spin on one N, it has 2 P at 1.61 Å, where O had 2 P at 1.60 Å, and lies 0.4 Å off the site. At a charge of +1, with two unpaired electrons and 50% of the atoms' spin on one N, it has 2 P at 1.64 Å, where O had 2 P at 1.60 Å.", "Where a closed shell's last filled and first empty orbitals lay close in energy and were at least partly localised, our DFT code relaxed it in r²SCAN both without spin and as a triplet. For the charge of +1, where they lay 0.06 eV apart, the triplet was then relaxed in VASP too, and there it lies 0.29 eV lower than the closed shell, and so takes its place. Our DFT code then ran HSE06 on both spins, each held at its own structure in r²SCAN. The higher spin's energy is VASP's for the closed shell plus our DFT code's difference, and its atoms' spins are our DFT code's, by Hirshfeld's partition. In HSE06 the triplet at +1 is 0.39 eV lower than the closed shell, and takes its place. No state with opposed spins and no net moment was sought.", "At a charge of +1, HSE06 leaves a force of 2.0 eV/Å, net of any in the perfect cell, on an atom, so that state might gain up to some tenths of an eV by relaxing.", "Each charge's spin was chosen at a k-point that splits degenerate levels, and in PBEsol unless another came close there or a triplet was run as above, so a higher one may be the true one. Only the nearest neighbours are listed, so longer bonds may be left out.", "In the study in r²SCAN, the last hole at a charge of +1 is bound hardly more deeply, if at all, than one that traps itself in the perfect crystal, which gains 1.39 eV with its self-interaction avoided. So it may belong or pass to the host, and that charge may not be stable. In such a compound of Ta, HSE06's gap may be too wide as well as too narrow, and the levels' depths err with it.", "With two or more holes, this defect may have a lower structure than the search found, since the atoms around it can then bond or move in more ways than were tried. So the values that this is likeliest to change aren't given, and the others are for the structures that were found.", "The remaining notes are on the crystal's structure and ground state.", "The ground state's band edges weren't searched for again with spin–orbit coupling, so its gap with that may be too wide."]}, "run_times": {"this_property": ["Our DFT code, HSE06 single point with band energies (76 atoms, 9 k-points, bands at 1 k-point): 7.1 min on 32 vCPUs (AMD EPYC).", "Our DFT code, r²SCAN single point with band energies (76 atoms, 16 k-points, bands at 4 k-points): 94 s on 16 vCPUs (Intel Xeon).", "Our DFT code, r²SCAN DFPT Γ-point phonons, permittivity and Born charges with their ground state (76 atoms, 8 k-points, further k-points of its own for the field's response): 23 min on 16 vCPUs (Intel Xeon).", "pydefect, finite-size charge corrections, 15 runs: 2 to 3 s each on 4 vCPUs, summing to 33 s.", "Our DFT code, r²SCAN relaxation of a supercell's atoms, to compare its spins (152 atoms, 1 k-point, 4 steps): 8.4 min on 4 vCPUs (Intel Xeon).", "Our DFT code, r²SCAN relaxation of a supercell's atoms, to compare its spins (152 atoms, 1 k-point, spin-polarised, 6 steps): 7.8 min on 16 vCPUs (Intel Xeon).", "Our DFT code, HSE06 single point of a supercell, to compare its spins (152 atoms, 1 k-point): 18 min on 4 vCPUs (Intel Xeon).", "Our DFT code, HSE06 single point of a supercell, to compare its spins (152 atoms, 1 k-point, spin-polarised): 7.7 min on 16 vCPUs (Intel Xeon).", "Its runs, timed or not, include those on the perfect crystal, and the semilocal search for the defect's structures."]}}